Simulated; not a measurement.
{"series": "A free film of Hf0.5Zr0.5O2 with faces that come from the fluorite cube's {110}, 8 layers of cations thick, at its crystal's own lattice, with 1 × (O added as a peroxide) on each face of the cell", "what_changes": "the phase and its face", "about": "These values are gathered from the members' own records, and the series may have further members that aren't given here. A pair of members is compared in the methods that have both. The methods disagree on it if two put it in opposite orders, each by more than any stated margin, and it's otherwise too close to tell if one is within that margin. Signs are counted likewise. A percentage is null where the mean size is within the margin. Agreement between methods doesn't show that they're right.", "quantities": [{"quantity": "the mean surface energy of its two faces, against free O2 at 0 K, in J/m²", "methods_and_checks": ["Single points, in VASP unless another code is named, on r²SCAN+rVV10 structures that the learned potential PET-MAD searched, at 0 K with static nuclei. One-shot HSE06 is HSE06's energy and levels on r²SCAN+rVV10's orbitals, without self-consistency. It hasn't been checked against measurements. A search with twice the effort, from another seed, found a lower form, by over 0.02 J/m², in 3 of 34 films with an ending or moved ions that keep their phase. The largest gain was 0.09 J/m², or 8% of their mean surface energy. The records give the forms so found, but a film with no such start may have missed as much."], "members": [{"member": "monoclinic (P2₁/c), (-101)", "r²SCAN+rVV10": 1.799, "r²SCAN": 1.591, "PBEsol": 1.427, "LDA": 1.531, "one-shot HSE06": 1.489, "HSE06": 1.479}, {"member": "monoclinic (P2₁/c), (011)", "r²SCAN+rVV10": 1.905, "r²SCAN": 1.717, "PBEsol": 1.558, "LDA": 1.666, "one-shot HSE06": 1.645, "HSE06": 1.639}, {"member": "monoclinic (P2₁/c), (110)", "r²SCAN+rVV10": 1.833, "r²SCAN": 1.657, "PBEsol": 1.489, "LDA": 1.552, "one-shot HSE06": 1.603, "HSE06": 1.596}, {"member": "polar orthorhombic (Pca2₁), (011)", "note": "It has left its phase, as it was cut. The bare film that its change counts from is only metastable, 0.35 J/m² over one that has left the phase, in r²SCAN+rVV10."}, {"member": "polar orthorhombic (Pca2₁), (101)", "note": "A film that we count as having left this phase is 0.05 J/m² lower in r²SCAN+rVV10. Its faces have over 11 μC/cm² of uncancelled charge. It may be partway to the tetragonal (P4₂/nmc) phase, whose crystal, turned and evenly strained, fits its middle better than its own does: the atoms are a root-mean-square 0.27 Å off, against 0.31. The bare film that its change counts from is only metastable, 0.21 J/m² over one that has left the phase, in r²SCAN+rVV10."}, {"member": "polar orthorhombic (Pca2₁), (110)", "note": "Its peroxide takes another site than in the like films of HfO2 and ZrO2. The two nearly tie, but give other stresses and levels.", "r²SCAN+rVV10": 1.949, "r²SCAN": 1.743, "PBEsol": 1.571, "LDA": 1.655, "one-shot HSE06": 1.651, "HSE06": 1.641}, {"member": "tetragonal (P4₂/nmc), (100)", "note": "A film that we count as having left this phase is 0.25 J/m² lower in r²SCAN+rVV10. Any faces with which it leaves its phase are passed over, so its faces needn't be those that it has at other thicknesses. The bare film that its change counts from is only metastable, 0.30 J/m² over one that has left the phase, in r²SCAN+rVV10.", "r²SCAN+rVV10": 1.852, "r²SCAN": 1.656, "PBEsol": 1.47, "LDA": 1.567, "one-shot HSE06": 1.609, "HSE06": 1.6}, {"member": "tetragonal (P4₂/nmc), (112)", "r²SCAN+rVV10": 1.701, "r²SCAN": 1.491, "PBEsol": 1.349, "LDA": 1.482, "one-shot HSE06": 1.43, "HSE06": 1.425}], "agreement": {"margin": 0.02, "all methods": {"on_each_member's_sign": {"agree": 6, "disagree": 0}, "on_each_pair's_order": {"agree": 13, "disagree": 0, "too_close_to_tell": 2}}, "r²SCAN against r²SCAN+rVV10": {"on_each_member's_sign": {"agree": 6, "disagree": 0}, "on_each_pair's_order": {"agree": 14, "disagree": 0, "too_close_to_tell": 1}, "mean_difference": -0.197, "mean_absolute_difference_as_percent_of_the_mean_size": 10.7, "mean_absolute_difference_in_changes_between_members_as_percent_of_their_mean_size": 15.2}, "PBEsol against r²SCAN+rVV10": {"on_each_member's_sign": {"agree": 6, "disagree": 0}, "on_each_pair's_order": {"agree": 13, "disagree": 0, "too_close_to_tell": 2}, "mean_difference": -0.362, "mean_absolute_difference_as_percent_of_the_mean_size": 19.7, "mean_absolute_difference_in_changes_between_members_as_percent_of_their_mean_size": 19.2}, "LDA against r²SCAN+rVV10": {"on_each_member's_sign": {"agree": 6, "disagree": 0}, "on_each_pair's_order": {"agree": 13, "disagree": 0, "too_close_to_tell": 2}, "mean_difference": -0.264, "mean_absolute_difference_as_percent_of_the_mean_size": 14.4, "mean_absolute_difference_in_changes_between_members_as_percent_of_their_mean_size": 33.4}, "one-shot HSE06 against r²SCAN+rVV10": {"on_each_member's_sign": {"agree": 6, "disagree": 0}, "on_each_pair's_order": {"agree": 13, "disagree": 0, "too_close_to_tell": 2}, "mean_difference": -0.269, "mean_absolute_difference_as_percent_of_the_mean_size": 14.6, "mean_absolute_difference_in_changes_between_members_as_percent_of_their_mean_size": 36.5}, "HSE06 against r²SCAN+rVV10": {"on_each_member's_sign": {"agree": 6, "disagree": 0}, "on_each_pair's_order": {"agree": 13, "disagree": 0, "too_close_to_tell": 2}, "mean_difference": -0.276, "mean_absolute_difference_as_percent_of_the_mean_size": 15.0, "mean_absolute_difference_in_changes_between_members_as_percent_of_their_mean_size": 37.6}}}, {"quantity": "the film's energy over the compound's usual crystal, against free O2 at 0 K, in meV per cation", "methods_and_checks": ["Single points, in VASP unless another code is named, on r²SCAN+rVV10 structures that the learned potential PET-MAD searched, at 0 K with static nuclei. One-shot HSE06 is HSE06's energy and levels on r²SCAN+rVV10's orbitals, without self-consistency. It hasn't been checked against measurements. A search with twice the effort, from another seed, found a lower form, by over 0.02 J/m², in 3 of 34 films with an ending or moved ions that keep their phase. The largest gain was 0.09 J/m², or 8% of their mean surface energy. The records give the forms so found, but a film with no such start may have missed as much."], "members": [{"member": "monoclinic (P2₁/c), (-101)", "r²SCAN+rVV10": 491.6, "r²SCAN": 434.9, "PBEsol": 390.0, "LDA": 418.6, "one-shot HSE06": 406.9, "HSE06": 404.3}, {"member": "monoclinic (P2₁/c), (011)", "r²SCAN+rVV10": 558.7, "r²SCAN": 503.5, "PBEsol": 457.0, "LDA": 488.6, "one-shot HSE06": 482.5, "HSE06": 480.7}, {"member": "monoclinic (P2₁/c), (110)", "r²SCAN+rVV10": 546.7, "r²SCAN": 494.2, "PBEsol": 444.0, "LDA": 462.8, "one-shot HSE06": 477.8, "HSE06": 475.8}, {"member": "polar orthorhombic (Pca2₁), (011)", "note": "It has left its phase, as it was cut. The bare film that its change counts from is only metastable, 0.35 J/m² over one that has left the phase, in r²SCAN+rVV10.", "r²SCAN+rVV10": 532.3, "r²SCAN": 479.8, "PBEsol": 427.3, "LDA": 449.0, "one-shot HSE06": 460.7, "HSE06": 457.8}, {"member": "polar orthorhombic (Pca2₁), (101)", "note": "A film that we count as having left this phase is 0.05 J/m² lower in r²SCAN+rVV10. Its faces have over 11 μC/cm² of uncancelled charge. It may be partway to the tetragonal (P4₂/nmc) phase, whose crystal, turned and evenly strained, fits its middle better than its own does: the atoms are a root-mean-square 0.27 Å off, against 0.31. The bare film that its change counts from is only metastable, 0.21 J/m² over one that has left the phase, in r²SCAN+rVV10.", "r²SCAN+rVV10": 621.4, "r²SCAN": 578.1, "PBEsol": 523.2, "LDA": 531.9, "one-shot HSE06": 562.2, "HSE06": 559.0}, {"member": "polar orthorhombic (Pca2₁), (110)", "note": "Its peroxide takes another site than in the like films of HfO2 and ZrO2. The two nearly tie, but give other stresses and levels.", "r²SCAN+rVV10": 599.2, "r²SCAN": 555.9, "PBEsol": 507.0, "LDA": 519.2, "one-shot HSE06": 541.0, "HSE06": 538.5}, {"member": "tetragonal (P4₂/nmc), (100)", "note": "A film that we count as having left this phase is 0.25 J/m² lower in r²SCAN+rVV10. Any faces with which it leaves its phase are passed over, so its faces needn't be those that it has at other thicknesses. The bare film that its change counts from is only metastable, 0.30 J/m² over one that has left the phase, in r²SCAN+rVV10.", "r²SCAN+rVV10": 630.6, "r²SCAN": 592.8, "PBEsol": 532.0, "LDA": 537.9, "one-shot HSE06": 591.1, "HSE06": 587.5}, {"member": "tetragonal (P4₂/nmc), (112)", "r²SCAN+rVV10": 581.6, "r²SCAN": 540.6, "PBEsol": 492.6, "LDA": 508.7, "one-shot HSE06": 535.1, "HSE06": 532.4}], "agreement": {"margin": 3.0, "all methods": {"on_each_member's_sign": {"agree": 8, "disagree": 0}, "on_each_pair's_order": {"agree": 28, "disagree": 0}}, "r²SCAN against r²SCAN+rVV10": {"on_each_member's_sign": {"agree": 8, "disagree": 0}, "on_each_pair's_order": {"agree": 28, "disagree": 0}, "mean_difference": -47.8, "mean_absolute_difference_as_percent_of_the_mean_size": 8.4, "mean_absolute_difference_in_changes_between_members_as_percent_of_their_mean_size": 15.0}, "PBEsol against r²SCAN+rVV10": {"on_each_member's_sign": {"agree": 8, "disagree": 0}, "on_each_pair's_order": {"agree": 28, "disagree": 0}, "mean_difference": -98.6, "mean_absolute_difference_as_percent_of_the_mean_size": 17.3, "mean_absolute_difference_in_changes_between_members_as_percent_of_their_mean_size": 11.1}, "LDA against r²SCAN+rVV10": {"on_each_member's_sign": {"agree": 8, "disagree": 0}, "on_each_pair's_order": {"agree": 28, "disagree": 0}, "mean_difference": -80.7, "mean_absolute_difference_as_percent_of_the_mean_size": 14.1, "mean_absolute_difference_in_changes_between_members_as_percent_of_their_mean_size": 17.3}, "one-shot HSE06 against r²SCAN+rVV10": {"on_each_member's_sign": {"agree": 8, "disagree": 0}, "on_each_pair's_order": {"agree": 28, "disagree": 0}, "mean_difference": -63.1, "mean_absolute_difference_as_percent_of_the_mean_size": 11.1, "mean_absolute_difference_in_changes_between_members_as_percent_of_their_mean_size": 32.2}, "HSE06 against r²SCAN+rVV10": {"on_each_member's_sign": {"agree": 8, "disagree": 0}, "on_each_pair's_order": {"agree": 28, "disagree": 0}, "mean_difference": -65.8, "mean_absolute_difference_as_percent_of_the_mean_size": 11.5, "mean_absolute_difference_in_changes_between_members_as_percent_of_their_mean_size": 31.5}}}, {"quantity": "the film's gap, in eV", "methods_and_checks": ["Single points, in VASP unless another code is named, on r²SCAN+rVV10 structures that the learned potential PET-MAD searched, at 0 K with static nuclei. One-shot HSE06 is HSE06's energy and levels on r²SCAN+rVV10's orbitals, without self-consistency. The crystals' ionisation energies in HSE06, one-shot or self-consistent, against 9 from photoemission on oxides and GaN: 7% off on average (our mark is 10%), and 3 are too large in size; the changes between them are 71% off (mark 50%), and 24 of 27 go the right way. This missed our marks. A search with twice the effort, from another seed, found a lower form, by over 0.02 J/m², in 3 of 34 films with an ending or moved ions that keep their phase. The largest gain was 0.09 J/m², or 8% of their mean surface energy. The records give the forms so found, but a film with no such start may have missed as much. One-shot gaps are wider than self-consistent ones by 10% in TiO2, 32% in CeO2, and within 5% of them in our other compounds that had both."], "members": [{"member": "monoclinic (P2₁/c), (-101)", "r²SCAN+rVV10": 3.42, "one-shot HSE06": 4.76, "HSE06": 4.59}, {"member": "monoclinic (P2₁/c), (011)", "r²SCAN+rVV10": 3.87, "one-shot HSE06": 5.17, "HSE06": 5.06}, {"member": "monoclinic (P2₁/c), (110)", "r²SCAN+rVV10": 3.72, "one-shot HSE06": 5.11, "HSE06": 5.02}, {"member": "polar orthorhombic (Pca2₁), (011)", "note": "It has left its phase, as it was cut. The bare film that its change counts from is only metastable, 0.35 J/m² over one that has left the phase, in r²SCAN+rVV10.", "r²SCAN+rVV10": 4.16, "one-shot HSE06": 5.57, "HSE06": 5.46}, {"member": "polar orthorhombic (Pca2₁), (101)", "note": "A film that we count as having left this phase is 0.05 J/m² lower in r²SCAN+rVV10. Its faces have over 11 μC/cm² of uncancelled charge. It may be partway to the tetragonal (P4₂/nmc) phase, whose crystal, turned and evenly strained, fits its middle better than its own does: the atoms are a root-mean-square 0.27 Å off, against 0.31. The bare film that its change counts from is only metastable, 0.21 J/m² over one that has left the phase, in r²SCAN+rVV10.", "r²SCAN+rVV10": 2.38, "one-shot HSE06": 3.74, "HSE06": 3.51}, {"member": "polar orthorhombic (Pca2₁), (110)", "note": "Its peroxide takes another site than in the like films of HfO2 and ZrO2. The two nearly tie, but give other stresses and levels."}, {"member": "tetragonal (P4₂/nmc), (100)", "note": "A film that we count as having left this phase is 0.25 J/m² lower in r²SCAN+rVV10. Any faces with which it leaves its phase are passed over, so its faces needn't be those that it has at other thicknesses. The bare film that its change counts from is only metastable, 0.30 J/m² over one that has left the phase, in r²SCAN+rVV10.", "r²SCAN+rVV10": 3.82, "one-shot HSE06": 5.13, "HSE06": 5.03}, {"member": "tetragonal (P4₂/nmc), (112)", "r²SCAN+rVV10": 3.98, "one-shot HSE06": 5.44, "HSE06": 5.34}]}, {"quantity": "the crystal's ionisation energy through the film's faces, as their mean, in eV", "methods_and_checks": ["Single points, in VASP unless another code is named, on r²SCAN+rVV10 structures that the learned potential PET-MAD searched, at 0 K with static nuclei. One-shot HSE06 is HSE06's energy and levels on r²SCAN+rVV10's orbitals, without self-consistency. The crystals' ionisation energies in HSE06, one-shot or self-consistent, against 9 from photoemission on oxides and GaN: 7% off on average (our mark is 10%), and 3 are too large in size; the changes between them are 71% off (mark 50%), and 24 of 27 go the right way. This missed our marks. A search with twice the effort, from another seed, found a lower form, by over 0.02 J/m², in 3 of 34 films with an ending or moved ions that keep their phase. The largest gain was 0.09 J/m², or 8% of their mean surface energy. The records give the forms so found, but a film with no such start may have missed as much. One-shot gaps are wider than self-consistent ones by 10% in TiO2, 32% in CeO2, and within 5% of them in our other compounds that had both."], "members": [{"member": "monoclinic (P2₁/c), (-101)", "r²SCAN+rVV10": 7.69, "one-shot HSE06": 8.43, "HSE06": 8.46}, {"member": "monoclinic (P2₁/c), (011)", "r²SCAN+rVV10": 7.55, "one-shot HSE06": 8.28, "HSE06": 8.28}, {"member": "monoclinic (P2₁/c), (110)", "r²SCAN+rVV10": 6.59, "one-shot HSE06": 7.33, "HSE06": 7.27}, {"member": "polar orthorhombic (Pca2₁), (011)", "note": "It has left its phase, as it was cut. The bare film that its change counts from is only metastable, 0.35 J/m² over one that has left the phase, in r²SCAN+rVV10."}, {"member": "polar orthorhombic (Pca2₁), (101)", "note": "A film that we count as having left this phase is 0.05 J/m² lower in r²SCAN+rVV10. Its faces have over 11 μC/cm² of uncancelled charge. It may be partway to the tetragonal (P4₂/nmc) phase, whose crystal, turned and evenly strained, fits its middle better than its own does: the atoms are a root-mean-square 0.27 Å off, against 0.31. The bare film that its change counts from is only metastable, 0.21 J/m² over one that has left the phase, in r²SCAN+rVV10."}, {"member": "polar orthorhombic (Pca2₁), (110)", "note": "Its peroxide takes another site than in the like films of HfO2 and ZrO2. The two nearly tie, but give other stresses and levels."}, {"member": "tetragonal (P4₂/nmc), (100)", "note": "A film that we count as having left this phase is 0.25 J/m² lower in r²SCAN+rVV10. Any faces with which it leaves its phase are passed over, so its faces needn't be those that it has at other thicknesses. The bare film that its change counts from is only metastable, 0.30 J/m² over one that has left the phase, in r²SCAN+rVV10.", "r²SCAN+rVV10": 7.0, "one-shot HSE06": 7.7, "HSE06": 7.68}, {"member": "tetragonal (P4₂/nmc), (112)", "r²SCAN+rVV10": 7.6, "one-shot HSE06": 8.3, "HSE06": 8.3}]}, {"quantity": "the energy of the change from the bare film, against free O2 at 0 K, in eV for each (O added as a peroxide)", "methods_and_checks": ["Single points, in VASP unless another code is named, on r²SCAN+rVV10 structures that the learned potential PET-MAD searched, at 0 K with static nuclei. One-shot HSE06 is HSE06's energy and levels on r²SCAN+rVV10's orbitals, without self-consistency. It hasn't been checked against measurements. A search with twice the effort, from another seed, found a lower form, by over 0.02 J/m², in 3 of 34 films with an ending or moved ions that keep their phase. The largest gain was 0.09 J/m², or 8% of their mean surface energy. The records give the forms so found, but a film with no such start may have missed as much."], "members": [{"member": "monoclinic (P2₁/c), (-101)", "r²SCAN+rVV10": 0.158, "r²SCAN": 0.138, "PBEsol": 0.052, "LDA": -0.102, "one-shot HSE06": 0.163, "HSE06": 0.149}, {"member": "monoclinic (P2₁/c), (011)", "r²SCAN+rVV10": 0.039, "r²SCAN": 0.118, "PBEsol": -0.001, "LDA": -0.214, "one-shot HSE06": 0.231, "HSE06": 0.222}, {"member": "monoclinic (P2₁/c), (110)", "r²SCAN+rVV10": 0.069, "r²SCAN": 0.194, "PBEsol": 0.093, "LDA": -0.208, "one-shot HSE06": 0.381, "HSE06": 0.374}, {"member": "polar orthorhombic (Pca2₁), (011)", "note": "It has left its phase, as it was cut. The bare film that its change counts from is only metastable, 0.35 J/m² over one that has left the phase, in r²SCAN+rVV10.", "r²SCAN+rVV10": -0.811, "r²SCAN": -0.757, "PBEsol": -0.889, "LDA": -1.148, "one-shot HSE06": -0.67, "HSE06": -0.686}, {"member": "polar orthorhombic (Pca2₁), (101)", "note": "A film that we count as having left this phase is 0.05 J/m² lower in r²SCAN+rVV10. Its faces have over 11 μC/cm² of uncancelled charge. It may be partway to the tetragonal (P4₂/nmc) phase, whose crystal, turned and evenly strained, fits its middle better than its own does: the atoms are a root-mean-square 0.27 Å off, against 0.31. The bare film that its change counts from is only metastable, 0.21 J/m² over one that has left the phase, in r²SCAN+rVV10.", "r²SCAN+rVV10": -0.408, "r²SCAN": -0.293, "PBEsol": -0.464, "LDA": -0.813, "one-shot HSE06": -0.173, "HSE06": -0.185}, {"member": "polar orthorhombic (Pca2₁), (110)", "note": "Its peroxide takes another site than in the like films of HfO2 and ZrO2. The two nearly tie, but give other stresses and levels.", "r²SCAN+rVV10": -0.031, "r²SCAN": 0.047, "PBEsol": -0.046, "LDA": -0.296, "one-shot HSE06": 0.136, "HSE06": 0.119}, {"member": "tetragonal (P4₂/nmc), (100)", "note": "A film that we count as having left this phase is 0.25 J/m² lower in r²SCAN+rVV10. Any faces with which it leaves its phase are passed over, so its faces needn't be those that it has at other thicknesses. The bare film that its change counts from is only metastable, 0.30 J/m² over one that has left the phase, in r²SCAN+rVV10.", "r²SCAN+rVV10": -0.113, "r²SCAN": 0.022, "PBEsol": -0.185, "LDA": -0.613, "one-shot HSE06": 0.151, "HSE06": 0.133}], "agreement": {"margin": 0.03, "all methods": {"on_each_member's_sign": {"agree": 2, "disagree": 5}, "on_each_pair's_order": {"agree": 15, "disagree": 2, "too_close_to_tell": 4}}, "r²SCAN against r²SCAN+rVV10": {"on_each_member's_sign": {"agree": 5, "disagree": 1, "too_close_to_tell": 1}, "on_each_pair's_order": {"agree": 17, "disagree": 1, "too_close_to_tell": 3}, "mean_difference": 0.0809, "mean_absolute_difference_as_percent_of_the_mean_size": 37.2, "mean_absolute_difference_in_changes_between_members_as_percent_of_their_mean_size": 16.0}, "PBEsol against r²SCAN+rVV10": {"on_each_member's_sign": {"agree": 6, "disagree": 0, "too_close_to_tell": 1}, "on_each_pair's_order": {"agree": 19, "disagree": 1, "too_close_to_tell": 1}, "mean_difference": -0.049, "mean_absolute_difference_as_percent_of_the_mean_size": 24.0, "mean_absolute_difference_in_changes_between_members_as_percent_of_their_mean_size": 13.7}, "LDA against r²SCAN+rVV10": {"on_each_member's_sign": {"agree": 4, "disagree": 3}, "on_each_pair's_order": {"agree": 20, "disagree": 0, "too_close_to_tell": 1}, "mean_difference": -0.328, "mean_absolute_difference_as_percent_of_the_mean_size": 141.0, "mean_absolute_difference_in_changes_between_members_as_percent_of_their_mean_size": 27.5}, "one-shot HSE06 against r²SCAN+rVV10": {"on_each_member's_sign": {"agree": 5, "disagree": 2}, "on_each_pair's_order": {"agree": 15, "disagree": 2, "too_close_to_tell": 4}, "mean_difference": 0.188, "mean_absolute_difference_as_percent_of_the_mean_size": 80.8, "mean_absolute_difference_in_changes_between_members_as_percent_of_their_mean_size": 30.8}, "HSE06 against r²SCAN+rVV10": {"on_each_member's_sign": {"agree": 5, "disagree": 2}, "on_each_pair's_order": {"agree": 15, "disagree": 2, "too_close_to_tell": 4}, "mean_difference": 0.175, "mean_absolute_difference_as_percent_of_the_mean_size": 76.2, "mean_absolute_difference_in_changes_between_members_as_percent_of_their_mean_size": 31.3}}}, {"quantity": "the mean surface stress, in N/m", "methods_and_checks": ["Single points, in VASP unless another code is named, on r²SCAN+rVV10 structures that the learned potential PET-MAD searched, at 0 K with static nuclei. One-shot HSE06 is HSE06's energy and levels on r²SCAN+rVV10's orbitals, without self-consistency. It hasn't been checked against measurements. A search with twice the effort, from another seed, found a lower form, by over 0.02 J/m², in 3 of 34 films with an ending or moved ions that keep their phase. The largest gain was 0.09 J/m², or 8% of their mean surface energy. The records give the forms so found, but a film with no such start may have missed as much."], "members": [{"member": "monoclinic (P2₁/c), (-101)", "r²SCAN+rVV10": 0.54}, {"member": "monoclinic (P2₁/c), (011)", "r²SCAN+rVV10": 0.48}, {"member": "monoclinic (P2₁/c), (110)", "r²SCAN+rVV10": 0.73}, {"member": "polar orthorhombic (Pca2₁), (011)", "note": "It has left its phase, as it was cut. The bare film that its change counts from is only metastable, 0.35 J/m² over one that has left the phase, in r²SCAN+rVV10."}, {"member": "polar orthorhombic (Pca2₁), (101)", "note": "A film that we count as having left this phase is 0.05 J/m² lower in r²SCAN+rVV10. Its faces have over 11 μC/cm² of uncancelled charge. It may be partway to the tetragonal (P4₂/nmc) phase, whose crystal, turned and evenly strained, fits its middle better than its own does: the atoms are a root-mean-square 0.27 Å off, against 0.31. The bare film that its change counts from is only metastable, 0.21 J/m² over one that has left the phase, in r²SCAN+rVV10."}, {"member": "polar orthorhombic (Pca2₁), (110)", "note": "Its peroxide takes another site than in the like films of HfO2 and ZrO2. The two nearly tie, but give other stresses and levels."}, {"member": "tetragonal (P4₂/nmc), (100)", "note": "A film that we count as having left this phase is 0.25 J/m² lower in r²SCAN+rVV10. Any faces with which it leaves its phase are passed over, so its faces needn't be those that it has at other thicknesses. The bare film that its change counts from is only metastable, 0.30 J/m² over one that has left the phase, in r²SCAN+rVV10.", "r²SCAN+rVV10": 2.43}, {"member": "tetragonal (P4₂/nmc), (112)", "r²SCAN+rVV10": 2.92}]}, {"quantity": "the vacuum's level beside the polarisation's negative face, over that beside its positive one, in eV", "methods_and_checks": ["Single points, in VASP unless another code is named, on r²SCAN+rVV10 structures that the learned potential PET-MAD searched, at 0 K with static nuclei. One-shot HSE06 is HSE06's energy and levels on r²SCAN+rVV10's orbitals, without self-consistency. It hasn't been checked against measurements. A search with twice the effort, from another seed, found a lower form, by over 0.02 J/m², in 3 of 34 films with an ending or moved ions that keep their phase. The largest gain was 0.09 J/m², or 8% of their mean surface energy. The records give the forms so found, but a film with no such start may have missed as much."], "members": [{"member": "polar orthorhombic (Pca2₁), (011)", "note": "It has left its phase, as it was cut. The bare film that its change counts from is only metastable, 0.35 J/m² over one that has left the phase, in r²SCAN+rVV10.", "r²SCAN+rVV10": -0.01, "r²SCAN": -0.01, "PBEsol": -0.01, "LDA": -0.01}, {"member": "polar orthorhombic (Pca2₁), (101)", "note": "A film that we count as having left this phase is 0.05 J/m² lower in r²SCAN+rVV10. Its faces have over 11 μC/cm² of uncancelled charge. It may be partway to the tetragonal (P4₂/nmc) phase, whose crystal, turned and evenly strained, fits its middle better than its own does: the atoms are a root-mean-square 0.27 Å off, against 0.31. The bare film that its change counts from is only metastable, 0.21 J/m² over one that has left the phase, in r²SCAN+rVV10.", "r²SCAN+rVV10": 2.21, "r²SCAN": 2.22, "PBEsol": 2.07, "LDA": 2.05}], "agreement": {"margin": 0.05, "all methods": {"on_each_member's_sign": {"agree": 1, "disagree": 0, "too_close_to_tell": 1}, "on_each_pair's_order": {"agree": 1, "disagree": 0}}, "r²SCAN against r²SCAN+rVV10": {"on_each_member's_sign": {"agree": 1, "disagree": 0, "too_close_to_tell": 1}, "on_each_pair's_order": {"agree": 1, "disagree": 0}, "mean_difference": 0.005, "mean_absolute_difference_as_percent_of_the_mean_size": 0.5, "mean_absolute_difference_in_changes_between_members_as_percent_of_their_mean_size": 0.5}, "PBEsol against r²SCAN+rVV10": {"on_each_member's_sign": {"agree": 1, "disagree": 0, "too_close_to_tell": 1}, "on_each_pair's_order": {"agree": 1, "disagree": 0}, "mean_difference": -0.07, "mean_absolute_difference_as_percent_of_the_mean_size": 6.3, "mean_absolute_difference_in_changes_between_members_as_percent_of_their_mean_size": 6.3}, "LDA against r²SCAN+rVV10": {"on_each_member's_sign": {"agree": 1, "disagree": 0, "too_close_to_tell": 1}, "on_each_pair's_order": {"agree": 1, "disagree": 0}, "mean_difference": -0.08, "mean_absolute_difference_as_percent_of_the_mean_size": 7.2, "mean_absolute_difference_in_changes_between_members_as_percent_of_their_mean_size": 7.2}}}, {"quantity": "the polar shift in the film's middle, as a percentage of the crystal's", "methods_and_checks": ["Single points, in VASP unless another code is named, on r²SCAN+rVV10 structures that the learned potential PET-MAD searched, at 0 K with static nuclei. One-shot HSE06 is HSE06's energy and levels on r²SCAN+rVV10's orbitals, without self-consistency. It hasn't been checked against measurements. A search with twice the effort, from another seed, found a lower form, by over 0.02 J/m², in 3 of 34 films with an ending or moved ions that keep their phase. The largest gain was 0.09 J/m², or 8% of their mean surface energy. The records give the forms so found, but a film with no such start may have missed as much."], "members": [{"member": "polar orthorhombic (Pca2₁), (011)", "note": "It has left its phase, as it was cut. The bare film that its change counts from is only metastable, 0.35 J/m² over one that has left the phase, in r²SCAN+rVV10."}, {"member": "polar orthorhombic (Pca2₁), (101)", "note": "A film that we count as having left this phase is 0.05 J/m² lower in r²SCAN+rVV10. Its faces have over 11 μC/cm² of uncancelled charge. It may be partway to the tetragonal (P4₂/nmc) phase, whose crystal, turned and evenly strained, fits its middle better than its own does: the atoms are a root-mean-square 0.27 Å off, against 0.31. The bare film that its change counts from is only metastable, 0.21 J/m² over one that has left the phase, in r²SCAN+rVV10.", "r²SCAN+rVV10": 35.0}, {"member": "polar orthorhombic (Pca2₁), (110)", "note": "Its peroxide takes another site than in the like films of HfO2 and ZrO2. The two nearly tie, but give other stresses and levels.", "r²SCAN+rVV10": 91.0}]}]}